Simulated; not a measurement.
{"material": "TiN on InAlAs₂(110)", "family": "semiconductors under one contact", "design": {"semiconductor": "InAlAs2", "face": "(110)", "contact": "TiN"}, "name": "TiN on InAlAs₂(110)", "semiconductor": "InAlAs2", "semiconductor_face": "(110)", "contact": "TiN", "contact_structure": "rock salt", "contact_space_group": "Fm-3m", "spin": "none, so any magnetic order is left out", "terminating_element": null, "segregated_element": null, "method": "Periodic cells of alternating semiconductor and contact, each with two interfaces and its own orientation of the contact, which takes the strain. The learned potential PET-MAD chose each cell's endings and arrangement. Our DFT code then relaxed all but the semiconductor's middle in r²SCAN (PAW, 480 eV). A barrier joins r²SCAN's Fermi level to the bulk's HSE06 band edges through the electrostatic potential in that middle, with spin–orbit coupling in the valence edge. It and the interface energy are means of the cell's two interfaces. The interface energy is against the bulk semiconductor and the strained contact, whose strain energy is the learned potential's, at the chemical potentials given, which are in the middle of any range that is left free, and against the pure element for any added atoms. That with no reservoir has each cell at the potentials that favour it least, of those that the two crystals allow with the difference between the two mixed elements held as given. A relaxation has settled once its forces are under 0.12 eV/Å and the next step promises under 0.03 eV, or once they are under 0.35 eV/Å and two steps have gained under 0.03 eV.", "check_against_measurements": {"summary": "The calculated electron barriers were compared with 84 published values, for cleanly laid metals and a few silicides on 16 semiconductors, and their difference between two semiconductors under one contact was 0.42 eV off (root mean square), or 0.38 eV without two partly finished cases. Diamond, SiC, GaN and ZnO were then set aside, as their barriers had been 0.6 to 1.2 eV off in separate checks of changing the contact, and on the other eleven it was 0.30 eV off, against 0.58 eV for predicting none, with barriers that were 0.16 eV too low on average, and nearly 0.4 eV on ZnS, ZnTe and CdTe. The difference between two contacts on one III–V crystal was worse than predicting none, and so was that between two nitrides or other such compounds on Si or Ge. On Ge, counting a later comparison, six of the seven contacts that were calculated under 0.35 eV measure 0.49 to 0.60. The ordered alloys, InAs, GaSb, AlSb, AlP, BP, BAs, BeTe, CdSe, the polar faces of CdS, compound contacts on any of these but Si and Ge, hole barriers, interface energies and the effect of changing the face are unchecked.", "properties": {"electron barrier": {"bar": "missed, with an error in a change of 0.42 eV, against a bar of 0.40 and 1.50 for predicting no change, once two partly finished cases are counted", "least_change_taken_as_resolved": "0.45 eV"}}, "failed": {"a barrier's change between two contacts on one III–V crystal": "an error in a change of 0.22 eV, against a bar of 0.40 and 0.17 for predicting no change", "a barrier's change between two nitrides or other such compounds on Si or Ge": "an error in a change of 0.36 eV, against a bar of 0.40 and 0.26 for predicting no change"}}, "notes": ["arsenic's chemical potential is against its layers as r²SCAN relaxed them, which lie much further apart than in grey arsenic", "every interface is clean and at 0 K; the search lets the outer 3 to 4 Å of each crystal mix, which for a reactive metal can take up most or all of the contact, as that may be only 11 Å thick", "the search is short and can miss the lowest arrangement, and the barriers have no image lowering or band bending", "the k-mesh is shifted to leave out the zone's centre, so states at a band's very edge aren't sampled; a negative barrier means that the Fermi level lies in the band, and its size is rough", "VASP supplied the band edges' small steps from the k-mesh to the true extrema, and the spin–orbit shift", "the two mixed elements' chemical potentials differ as the energies of formation of InAs and AlAs do, or as nearly as the contact allows", "InAlAs₂ is an ordered crystal, which stands for the alloy with equal parts"], "caution": "Some of these results are doubtful; see the notes after them.", "electron_barrier_eV": 0.36, "hole_barrier_eV": 1.0, "hse06_band_gap_eV": 1.36, "interface_energy_J_per_m2": 1.75, "interface_energy_with_no_reservoir_J_per_m2": 2.33, "values_are": "means over the cells", "cells_without_a_result": 0, "barrier_standard_error_eV": 0.13, "barrier_standard_error_is": "from these cells' scatter", "chemical_potentials_against_the_elements_eV": {"In": -0.37, "Al": -0.85, "As": -0.37, "Ti": -1.95, "N": -1.95}, "cells": [{"contact_face": "(110)", "contact_strains_percent": [-1.4, -1.8], "area_angstrom2": 49.0, "formula": "Al14As28In12N33Ti36", "electron_barrier_eV": 0.22, "hole_barrier_eV": 1.14, "interface_energy_J_per_m2": 1.71, "rough_electron_barriers_at_the_semiconductors_upper_and_lower_faces_from_the_field_in_its_middle_eV": [0.32, 0.12], "k_mesh": [4, 4, 1], "largest_force_eV_per_angstrom": 0.111, "relaxation_settled": true, "thickest_mixed_layer_angstrom": 0.0, "contact_atoms": 69, "contact_atoms_over_3.6_angstrom_from_the_semiconductors": 49, "structure_from_the_learned_potential": {"lattice_angstrom": [[4.156, 5.901, 0.0], [-4.156, 5.901, 0.0], [-0.008, 0.186, 41.321]], "species": ["N", "N", "N", "N", "Ti", "Ti", "Ti", "Ti", "Ti", "Ti", "Ti", "Ti", "N", "N", "N", "N", "N", "Ti", "Ti", "Ti", "Ti", "N", "As", "Al", "As", "As", "Al", "As", "As", "In", "In", "Al", "Al", "As", "As", "As", "As", "In", "In", "Al", "As", "Al", "As", "As", "As", "In", "In", "Al", "As", "Al", "As", "As", "As", "In", "In", "Al", "As", "Al", "As", "As", "As", "In", "In", "Al", "Al", "As", "As", "In", "In", "As", "As", "As", "As", "Al", "Al", "As", "N", "N", "N", "Ti", "Ti", "Ti", "Ti", "N", "N", "Ti", "N", "N", "Ti", "Ti", "Ti", "Ti", "Ti", "Ti", "Ti", "N", "N", "N", "N", "N", "N", "N", "N", "Ti", "Ti", "Ti", "Ti", "N", "N", "N", "N", "Ti", "Ti", "Ti", "Ti", "N", "N", "N", "N", "Ti", "Ti", "Ti", "Ti"], "cartesian_positions_angstrom": [[0.008, 11.703, -16.734], [0.008, 2.85, -16.71], [0.008, 8.733, -16.706], [0.007, 5.812, -16.692], [-2.054, 8.737, -16.639], [2.067, 8.736, -16.639], [-2.081, 5.82, -16.621], [2.093, 5.82, -16.619], [0.008, 10.231, -15.307], [0.008, 1.435, -15.251], [0.006, 7.197, -15.191], [0.008, 4.358, -15.144], [2.074, 4.317, -15.179], [-2.059, 4.318, -15.178], [-2.072, 7.277, -15.094], [2.086, 7.277, -15.092], [0.008, 2.841, -13.752], [-2.213, 8.75, -13.724], [2.232, 8.75, -13.726], [-2.04, 5.777, -13.709], [2.058, 5.773, -13.709], [0.008, 5.759, -13.541], [0.008, 10.037, -12.752], [0.009, 6.036, -11.61], [-2.116, 7.319, -11.508], [2.134, 7.324, -11.51], [0.008, 11.854, -11.148], [0.007, 4.583, -9.522], [0.008, 10.43, -9.188], [-2.091, 8.883, -9.328], [2.103, 8.883, -9.328], [0.002, 5.872, -7.325], [0.002, 11.825, -7.189], [2.077, 7.241, -7.29], [-2.072, 7.24, -7.29], [0.0, 10.455, -5.194], [0.0, 4.554, -5.194], [2.078, 2.951, -5.194], [2.078, 8.852, -5.194], [4.156, 5.901, -3.117], [-2.078, 7.249, -3.117], [0.0, 5.901, -3.117], [2.078, 7.249, -3.117], [0.0, 10.455, -1.039], [0.0, 4.554, -1.039], [2.078, 2.951, -1.039], [2.078, 8.852, -1.039], [4.156, 5.901, 1.039], [-2.078, 7.249, 1.039], [0.0, 5.901, 1.039], [2.078, 7.249, 1.039], [0.0, 10.455, 3.117], [0.0, 4.554, 3.117], [2.078, 2.951, 3.117], [2.078, 8.852, 3.117], [4.156, 5.901, 5.194], [-2.078, 7.249, 5.194], [0.0, 5.901, 5.194], [2.078, 7.249, 5.194], [-0.002, 10.449, 7.266], [-0.002, 4.569, 7.31], [2.082, 8.862, 7.251], [-2.088, 8.862, 7.251], [-0.006, 11.794, 9.331], [-0.005, 5.908, 9.409], [-2.091, 7.244, 9.329], [2.082, 7.245, 9.33], [-2.11, 8.926, 11.317], [2.096, 8.928, 11.317], [-0.007, 10.46, 11.402], [-0.005, 4.624, 11.552], [-2.192, 7.312, 13.43], [2.18, 7.314, 13.431], [-0.005, 6.145, 13.58], [-0.006, 11.701, 13.593], [-0.001, 9.218, 14.703], [-0.004, 5.915, 15.482], [-0.004, 11.897, 15.576], [-0.003, 3.04, 15.632], [1.906, 2.985, 15.633], [-1.911, 2.984, 15.636], [-2.106, 6.002, 15.684], [2.098, 6.003, 15.684], [-2.077, 7.46, 17.029], [2.071, 7.46, 17.03], [-0.004, 7.456, 16.978], [2.066, 4.502, 17.046], [-2.073, 4.502, 17.047], [-0.004, 4.537, 17.038], [-0.003, 1.531, 17.053], [-0.004, 10.425, 17.078], [-2.068, 8.934, 18.538], [2.062, 8.935, 18.538], [-2.076, 5.99, 18.55], [2.069, 5.99, 18.55], [-0.002, 8.924, 18.563], [-0.003, 6.008, 18.562], [-0.002, 3.037, 18.592], [-0.002, 11.881, 18.594], [-2.08, 7.463, 20.08], [2.074, 4.508, 20.077], [2.076, 7.462, 20.08], [-2.078, 4.508, 20.077], [-0.003, 10.404, 20.081], [-0.003, 1.558, 20.094], [-0.004, 4.52, 20.089], [-0.003, 7.468, 20.071], [-0.002, 3.044, 21.602], [-0.002, 5.992, 21.602], [-0.002, 8.932, 21.599], [-0.002, 11.876, 21.599], [2.072, 5.987, 21.598], [2.078, 8.936, 21.597], [-2.077, 5.987, 21.598], [-2.084, 8.936, 21.597], [-2.078, 4.511, 23.137], [-2.079, 7.46, 23.127], [2.076, 4.511, 23.137], [2.077, 7.459, 23.128], [-0.002, 7.469, 23.118], [-0.002, 10.405, 23.102], [-0.003, 1.552, 23.094], [-0.002, 4.517, 23.127]]}, "structure_relaxed_in_r2scan": {"lattice_angstrom": [[4.156, 5.901, 0.0], [-4.156, 5.901, 0.0], [-0.012, 0.203, 41.291]], "species": ["N", "N", "N", "N", "Ti", "Ti", "Ti", "Ti", "Ti", "Ti", "Ti", "Ti", "N", "N", "N", "N", "N", "Ti", "Ti", "Ti", "Ti", "N", "As", "Al", "As", "As", "Al", "As", "As", "In", "In", "Al", "Al", "As", "As", "As", "As", "In", "In", "Al", "As", "Al", "As", "As", "As", "In", "In", "Al", "As", "Al", "As", "As", "As", "In", "In", "Al", "As", "Al", "As", "As", "As", "In", "In", "Al", "Al", "As", "As", "In", "In", "As", "As", "As", "As", "Al", "Al", "As", "N", "N", "N", "Ti", "Ti", "Ti", "Ti", "N", "N", "Ti", "N", "N", "Ti", "Ti", "Ti", "Ti", "Ti", "Ti", "Ti", "N", "N", "N", "N", "N", "N", "N", "N", "Ti", "Ti", "Ti", "Ti", "N", "N", "N", "N", "Ti", "Ti", "Ti", "Ti", "N", "N", "N", "N", "Ti", "Ti", "Ti", "Ti"], "cartesian_positions_angstrom": [[0.008, 11.681, -16.716], [0.007, 2.832, -16.694], [0.007, 8.723, -16.687], [0.008, 5.787, -16.683], [-2.065, 8.723, -16.631], [2.08, 8.723, -16.632], [-2.069, 5.808, -16.632], [2.084, 5.808, -16.632], [0.008, 10.217, -15.291], [0.008, 1.398, -15.254], [0.008, 7.208, -15.215], [0.008, 4.328, -15.134], [2.078, 4.308, -15.17], [-2.063, 4.308, -15.17], [-2.071, 7.258, -15.106], [2.086, 7.258, -15.106], [0.007, 2.808, -13.767], [-2.207, 8.717, -13.738], [2.222, 8.717, -13.738], [-2.036, 5.764, -13.747], [2.051, 5.764, -13.747], [0.007, 5.768, -13.548], [0.007, 10.028, -12.736], [0.007, 6.067, -11.615], [-2.125, 7.319, -11.486], [2.138, 7.319, -11.486], [0.007, 11.85, -11.161], [0.005, 4.61, -9.513], [0.005, 10.452, -9.173], [-2.089, 8.898, -9.349], [2.098, 8.898, -9.349], [0.002, 5.882, -7.332], [0.002, 11.841, -7.192], [2.076, 7.261, -7.29], [-2.071, 7.261, -7.29], [0.0, 10.455, -5.194], [0.0, 4.554, -5.194], [2.078, 2.951, -5.194], [2.078, 8.852, -5.194], [4.156, 5.901, -3.117], [-2.078, 7.249, -3.117], [0.0, 5.901, -3.117], [2.078, 7.249, -3.117], [0.0, 10.455, -1.039], [0.0, 4.554, -1.039], [2.078, 2.951, -1.039], [2.078, 8.852, -1.039], [4.156, 5.901, 1.039], [-2.078, 7.249, 1.039], [0.0, 5.901, 1.039], [2.078, 7.249, 1.039], [0.0, 10.455, 3.117], [0.0, 4.554, 3.117], [2.078, 2.951, 3.117], [2.078, 8.852, 3.117], [4.156, 5.901, 5.194], [-2.078, 7.249, 5.194], [0.0, 5.901, 5.194], [2.078, 7.249, 5.194], [-0.002, 10.452, 7.254], [-0.002, 4.576, 7.305], [2.083, 8.857, 7.266], [-2.086, 8.857, 7.266], [-0.002, 11.792, 9.327], [-0.002, 5.915, 9.418], [-2.092, 7.252, 9.337], [2.088, 7.252, 9.337], [-2.115, 8.933, 11.336], [2.108, 8.933, 11.336], [-0.003, 10.464, 11.392], [-0.003, 4.651, 11.566], [-2.206, 7.293, 13.417], [2.198, 7.293, 13.417], [-0.004, 6.218, 13.608], [-0.004, 11.661, 13.624], [-0.004, 9.253, 14.643], [-0.004, 5.914, 15.492], [-0.004, 11.91, 15.616], [-0.004, 3.033, 15.664], [1.9, 2.966, 15.631], [-1.909, 2.966, 15.631], [-2.131, 5.981, 15.698], [2.123, 5.981, 15.698], [-2.081, 7.465, 17.04], [2.073, 7.465, 17.04], [-0.004, 7.459, 17.016], [2.065, 4.496, 17.054], [-2.073, 4.496, 17.054], [-0.004, 4.536, 17.033], [-0.004, 1.527, 17.098], [-0.004, 10.416, 17.105], [-2.073, 8.934, 18.54], [2.065, 8.934, 18.54], [-2.076, 6.001, 18.544], [2.068, 6.001, 18.544], [-0.004, 8.92, 18.58], [-0.004, 6.002, 18.559], [-0.004, 3.044, 18.593], [-0.004, 11.876, 18.604], [-2.082, 7.459, 20.083], [2.071, 4.506, 20.07], [2.074, 7.459, 20.083], [-2.08, 4.506, 20.07], [-0.004, 10.409, 20.099], [-0.004, 1.56, 20.107], [-0.004, 4.517, 20.102], [-0.004, 7.461, 20.084], [-0.004, 3.049, 21.587], [-0.004, 5.986, 21.595], [-0.004, 8.939, 21.583], [-0.004, 11.875, 21.587], [2.068, 5.978, 21.584], [2.076, 8.922, 21.591], [-2.077, 5.978, 21.584], [-2.084, 8.922, 21.591], [-2.081, 4.508, 23.107], [-2.083, 7.461, 23.098], [2.072, 4.508, 23.107], [2.075, 7.461, 23.098], [-0.004, 7.469, 23.067], [-0.004, 10.404, 23.073], [-0.004, 1.541, 23.049], [-0.004, 4.516, 23.077]]}}, {"contact_face": "(100)", "contact_strains_percent": [4.1, -1.4], "area_angstrom2": 73.6, "formula": "Al19As39In22N56Ti56", "electron_barrier_eV": 0.49, "hole_barrier_eV": 0.87, "interface_energy_J_per_m2": 1.79, "k_mesh": [4, 2, 1], "largest_force_eV_per_angstrom": 0.114, "relaxation_settled": true, "thickest_mixed_layer_angstrom": 0.0, "contact_atoms": 112, "contact_atoms_over_3.6_angstrom_from_the_semiconductors": 86, "structure_from_the_learned_potential": {"lattice_angstrom": [[0.0, 5.901, 0.0], [-12.467, 0.0, 0.0], [-5.204, 0.04, 43.736]], "species": ["N", "N", "N", "N", "N", "N", "Ti", "Ti", "N", "N", "Ti", "Ti", "Ti", "Ti", "Ti", "Ti", "Ti", "Ti", "Ti", "Ti", "Ti", "Ti", "N", "N", "N", "N", "Ti", "Ti", "N", "N", "N", "N", "In", "As", "As", "In", "In", "As", "In", "Al", "Al", "As", "As", "As", "Al", "As", "As", "As", "In", "In", "In", "Al", "Al", "Al", "As", "As", "As", "As", "As", "As", "In", "In", "In", "Al", "As", "Al", "As", "Al", "As", "As", "As", "As", "In", "In", "In", "Al", "As", "Al", "As", "Al", "As", "As", "As", "As", "In", "In", "In", "Al", "As", "Al", "As", "Al", "As", "As", "As", "As", "In", "In", "In", "Al", "As", "As", "Al", "Al", "As", "In", "As", "In", "In", "As", "As", "Al", "N", "N", "N", "Ti", "N", "N", "Ti", "N", "N", "N", "Ti", "Ti", "Ti", "Ti", "Ti", "Ti", "Ti", "Ti", "Ti", "Ti", "Ti", "Ti", "N", "N", "Ti", "Ti", "N", "N", "N", "N", "N", "N", "N", "N", "N", "N", "N", "N", "N", "N", "Ti", "Ti", "Ti", "Ti", "Ti", "Ti", "Ti", "Ti", "N", "N", "N", "N", "N", "N", "N", "N", "Ti", "Ti", "Ti", "Ti", "Ti", "Ti", "Ti", "Ti", "N", "N", "N", "N", "N", "N", "N", "N", "Ti", "Ti", "Ti", "Ti", "Ti", "Ti", "Ti", "Ti"], "cartesian_positions_angstrom": [[-9.88, 2.012, -18.753], [-6.74, 2.012, -18.755], [-9.869, 4.965, -18.748], [-6.75, 4.965, -18.748], [-0.532, 2.013, -18.733], [-3.621, 2.013, -18.734], [-11.445, 3.497, -18.772], [-5.182, 3.497, -18.773], [-0.52, 4.966, -18.708], [-3.633, 4.965, -18.708], [-8.31, 0.559, -18.766], [-11.444, 0.532, -18.76], [-8.312, 3.472, -18.766], [-5.182, 0.532, -18.76], [-2.078, 3.52, -18.737], [-2.079, 0.508, -18.734], [-9.87, 4.943, -16.767], [-0.542, 2.013, -16.754], [-3.612, 2.013, -16.755], [-6.753, 4.942, -16.766], [-9.943, 2.035, -16.73], [-6.676, 2.034, -16.73], [-8.31, 3.509, -16.7], [-8.311, 0.516, -16.671], [-5.19, 3.485, -16.662], [-11.429, 3.485, -16.663], [-0.491, 4.972, -16.631], [-3.665, 4.971, -16.632], [-11.437, 0.547, -16.641], [-5.181, 0.547, -16.642], [-2.077, 3.477, -16.602], [-2.076, 0.55, -16.585], [-8.306, 1.045, -14.436], [-4.194, 4.599, -13.757], [-12.418, 4.6, -13.755], [-6.254, 2.908, -13.59], [-10.353, 2.916, -13.581], [-8.299, 4.624, -13.255], [-2.073, 3.227, -13.186], [-4.215, 5.848, -11.555], [-12.401, 5.851, -11.555], [-2.074, 1.244, -11.522], [-6.217, 1.392, -11.4], [-10.398, 1.395, -11.396], [-8.308, 5.95, -11.216], [-4.119, 4.565, -9.414], [-0.031, 4.566, -9.414], [-8.308, 4.529, -9.236], [-2.075, 2.903, -9.4], [-6.192, 2.977, -9.319], [-10.427, 2.977, -9.314], [-4.144, 5.886, -7.292], [-0.012, 5.886, -7.291], [-8.31, 5.925, -7.227], [-2.077, 1.347, -7.29], [-6.214, 1.341, -7.269], [-10.406, 1.34, -7.267], [-8.311, 4.554, -5.194], [-4.156, 4.554, -5.194], [0.0, 4.554, -5.194], [-10.389, 2.951, -5.194], [-6.233, 2.951, -5.194], [-2.078, 2.951, -5.194], [-8.311, 0.0, -3.117], [-10.389, 1.348, -3.117], [-4.156, 0.0, -3.117], [-6.233, 1.348, -3.117], [0.0, 0.0, -3.117], [-2.078, 1.348, -3.117], [-8.311, 4.554, -1.039], [-4.156, 4.554, -1.039], [0.0, 4.554, -1.039], [-10.389, 2.951, -1.039], [-6.233, 2.951, -1.039], [-2.078, 2.951, -1.039], [-8.311, 0.0, 1.039], [-10.389, 1.348, 1.039], [-4.156, 0.0, 1.039], [-6.233, 1.348, 1.039], [0.0, 0.0, 1.039], [-2.078, 1.348, 1.039], [-8.311, 4.554, 3.117], [-4.156, 4.554, 3.117], [0.0, 4.554, 3.117], [-10.389, 2.951, 3.117], [-6.233, 2.951, 3.117], [-2.078, 2.951, 3.117], [-8.311, 0.0, 5.194], [-10.389, 1.348, 5.194], [-4.156, 0.0, 5.194], [-6.233, 1.348, 5.194], [0.0, 0.0, 5.194], [-2.078, 1.348, 5.194], [-4.156, 4.528, 7.215], [-12.438, 4.571, 7.309], [-8.342, 4.571, 7.308], [-6.275, 2.98, 7.245], [-2.04, 2.979, 7.246], [-10.391, 2.907, 7.304], [-4.158, 5.972, 9.189], [-6.243, 1.395, 9.321], [-2.074, 1.396, 9.324], [-8.249, 5.845, 9.451], [-0.07, 5.844, 9.453], [-10.393, 1.234, 9.415], [-10.39, 3.237, 11.06], [-4.153, 4.736, 11.286], [-6.108, 2.848, 11.53], [-2.205, 2.84, 11.542], [-0.086, 4.552, 11.61], [-8.226, 4.552, 11.611], [-4.169, 0.952, 12.508], [-10.398, 0.588, 14.376], [-4.168, 0.582, 14.393], [-10.399, 3.516, 14.4], [-11.985, 5.01, 14.413], [-1.028, 0.588, 14.43], [-7.305, 0.588, 14.434], [-8.817, 5.011, 14.416], [-1.044, 3.524, 14.458], [-7.289, 3.525, 14.463], [-4.168, 3.554, 14.496], [-2.524, 2.079, 14.513], [-5.811, 2.079, 14.518], [-2.589, 4.975, 14.53], [-5.75, 4.974, 14.535], [-11.934, 2.052, 14.546], [-8.866, 2.052, 14.549], [-4.169, 0.597, 16.523], [-10.404, 0.546, 16.527], [-10.403, 3.558, 16.531], [-4.17, 3.517, 16.548], [-1.04, 0.569, 16.548], [-7.299, 0.57, 16.553], [-11.958, 5.004, 16.498], [-8.843, 5.004, 16.501], [-1.046, 3.538, 16.561], [-7.293, 3.537, 16.567], [-2.61, 5.009, 16.526], [-5.725, 5.009, 16.53], [-11.946, 2.052, 16.524], [-8.855, 2.052, 16.527], [-5.734, 2.051, 16.544], [-2.601, 2.051, 16.542], [-10.398, 3.529, 18.656], [-7.287, 3.529, 18.675], [-4.167, 3.53, 18.67], [-1.045, 3.529, 18.667], [-10.399, 0.577, 18.655], [-7.287, 0.578, 18.669], [-4.167, 0.578, 18.655], [-1.046, 0.578, 18.663], [-8.849, 5.006, 18.624], [-5.733, 5.007, 18.637], [-2.605, 5.006, 18.634], [-11.953, 5.006, 18.622], [-8.845, 2.053, 18.629], [-5.728, 2.054, 18.64], [-2.61, 2.054, 18.638], [-11.957, 2.053, 18.626], [-8.84, 2.053, 20.764], [-5.726, 2.053, 20.768], [-2.608, 2.053, 20.76], [-11.954, 2.053, 20.755], [-8.84, 5.004, 20.764], [-5.725, 5.005, 20.768], [-2.608, 5.005, 20.759], [-11.955, 5.004, 20.755], [-7.285, 3.53, 20.769], [-4.169, 3.53, 20.766], [-1.049, 3.53, 20.759], [-10.398, 3.53, 20.76], [-7.285, 0.579, 20.767], [-4.17, 0.58, 20.764], [-1.049, 0.58, 20.76], [-10.398, 0.579, 20.761], [-7.282, 0.578, 22.871], [-4.169, 0.579, 22.859], [-1.047, 0.578, 22.859], [-10.394, 0.579, 22.856], [-7.282, 3.53, 22.871], [-4.169, 3.53, 22.856], [-1.047, 3.53, 22.85], [-10.393, 3.53, 22.852], [-5.728, 2.054, 22.904], [-2.61, 2.055, 22.886], [-11.956, 2.055, 22.884], [-8.839, 2.054, 22.902], [-5.732, 5.007, 22.909], [-2.614, 5.006, 22.888], [-11.951, 5.006, 22.888], [-8.836, 5.007, 22.908]]}, "structure_relaxed_in_r2scan": {"lattice_angstrom": [[0.0, 5.901, 0.0], [-12.467, 0.0, 0.0], [-5.207, 0.043, 43.694]], "species": ["N", "N", "N", "N", "N", "N", "Ti", "Ti", "N", "N", "Ti", "Ti", "Ti", "Ti", "Ti", "Ti", "Ti", "Ti", "Ti", "Ti", "Ti", "Ti", "N", "N", "N", "N", "Ti", "Ti", "N", "N", "N", "N", "In", "As", "As", "In", "In", "As", "In", "Al", "Al", "As", "As", "As", "Al", "As", "As", "As", "In", "In", "In", "Al", "Al", "Al", "As", "As", "As", "As", "As", "As", "In", "In", "In", "Al", "As", "Al", "As", "Al", "As", "As", "As", "As", "In", "In", "In", "Al", "As", "Al", "As", "Al", "As", "As", "As", "As", "In", "In", "In", "Al", "As", "Al", "As", "Al", "As", "As", "As", "As", "In", "In", "In", "Al", "As", "As", "Al", "Al", "As", "In", "As", "In", "In", "As", "As", "Al", "N", "N", "N", "Ti", "N", "N", "Ti", "N", "N", "N", "Ti", "Ti", "Ti", "Ti", "Ti", "Ti", "Ti", "Ti", "Ti", "Ti", "Ti", "Ti", "N", "N", "Ti", "Ti", "N", "N", "N", "N", "N", "N", "N", "N", "N", "N", "N", "N", "N", "N", "Ti", "Ti", "Ti", "Ti", "Ti", "Ti", "Ti", "Ti", "N", "N", "N", "N", "N", "N", "N", "N", "Ti", "Ti", "Ti", "Ti", "Ti", "Ti", "Ti", "Ti", "N", "N", "N", "N", "N", "N", "N", "N", "Ti", "Ti", "Ti", "Ti", "Ti", "Ti", "Ti", "Ti"], "cartesian_positions_angstrom": [[-9.88, 2.012, -18.747], [-6.742, 2.011, -18.747], [-9.87, 4.964, -18.728], [-6.751, 4.963, -18.728], [-0.531, 2.01, -18.72], [-3.623, 2.01, -18.72], [-11.435, 3.485, -18.752], [-5.189, 3.484, -18.757], [-0.518, 4.962, -18.708], [-3.636, 4.962, -18.707], [-8.311, 0.558, -18.743], [-11.44, 0.535, -18.765], [-8.312, 3.472, -18.768], [-5.182, 0.534, -18.768], [-2.075, 3.508, -18.75], [-2.076, 0.512, -18.731], [-9.884, 4.94, -16.754], [-0.535, 2.008, -16.747], [-3.621, 2.007, -16.75], [-6.737, 4.938, -16.754], [-9.94, 2.037, -16.723], [-6.681, 2.034, -16.724], [-8.31, 3.496, -16.7], [-8.311, 0.514, -16.664], [-5.19, 3.484, -16.662], [-11.43, 3.485, -16.66], [-0.499, 4.966, -16.644], [-3.657, 4.965, -16.643], [-11.431, 0.541, -16.658], [-5.19, 0.542, -16.661], [-2.078, 3.471, -16.618], [-2.078, 0.548, -16.606], [-8.31, 1.055, -14.447], [-4.194, 4.621, -13.736], [-12.42, 4.622, -13.736], [-6.24, 2.93, -13.617], [-10.374, 2.933, -13.612], [-8.307, 4.62, -13.295], [-2.073, 3.279, -13.146], [-4.218, 5.856, -11.544], [-12.398, 5.857, -11.544], [-2.075, 1.257, -11.526], [-6.224, 1.395, -11.409], [-10.392, 1.395, -11.407], [-8.308, 5.932, -11.244], [-4.124, 4.566, -9.403], [-0.027, 4.567, -9.403], [-8.309, 4.526, -9.244], [-2.075, 2.907, -9.407], [-6.193, 2.972, -9.33], [-10.425, 2.972, -9.328], [-4.145, 5.892, -7.291], [-0.008, 5.892, -7.291], [-8.31, 5.923, -7.236], [-2.076, 1.355, -7.291], [-6.217, 1.348, -7.269], [-10.403, 1.348, -7.268], [-8.311, 4.554, -5.194], [-4.156, 4.554, -5.194], [0.0, 4.554, -5.194], [-10.389, 2.951, -5.194], [-6.233, 2.951, -5.194], [-2.078, 2.951, -5.194], [-8.311, 0.0, -3.117], [-10.389, 1.348, -3.117], [-4.156, 0.0, -3.117], [-6.233, 1.348, -3.117], [0.0, 0.0, -3.117], [-2.078, 1.348, -3.117], [-8.311, 4.554, -1.039], [-4.156, 4.554, -1.039], [0.0, 4.554, -1.039], [-10.389, 2.951, -1.039], [-6.233, 2.951, -1.039], [-2.078, 2.951, -1.039], [-8.311, 0.0, 1.039], [-10.389, 1.348, 1.039], [-4.156, 0.0, 1.039], [-6.233, 1.348, 1.039], [0.0, 0.0, 1.039], [-2.078, 1.348, 1.039], [-8.311, 4.554, 3.117], [-4.156, 4.554, 3.117], [0.0, 4.554, 3.117], [-10.389, 2.951, 3.117], [-6.233, 2.951, 3.117], [-2.078, 2.951, 3.117], [-8.311, 0.0, 5.194], [-10.389, 1.348, 5.194], [-4.156, 0.0, 5.194], [-6.233, 1.348, 5.194], [0.0, 0.0, 5.194], [-2.078, 1.348, 5.194], [-4.157, 4.521, 7.214], [-12.44, 4.568, 7.303], [-8.342, 4.569, 7.303], [-6.275, 2.973, 7.256], [-2.04, 2.972, 7.257], [-10.391, 2.903, 7.316], [-4.158, 5.95, 9.212], [-6.236, 1.396, 9.332], [-2.081, 1.395, 9.332], [-8.245, 5.85, 9.45], [-0.072, 5.847, 9.45], [-10.392, 1.242, 9.43], [-10.393, 3.272, 11.043], [-4.161, 4.745, 11.336], [-6.131, 2.866, 11.562], [-2.194, 2.863, 11.562], [-0.09, 4.559, 11.602], [-8.231, 4.564, 11.601], [-4.164, 0.97, 12.521], [-10.4, 0.588, 14.409], [-4.166, 0.586, 14.392], [-10.399, 3.512, 14.426], [-11.978, 5.007, 14.435], [-1.041, 0.583, 14.461], [-7.293, 0.584, 14.462], [-8.823, 5.007, 14.434], [-1.045, 3.527, 14.471], [-7.289, 3.526, 14.473], [-4.166, 3.54, 14.516], [-2.524, 2.078, 14.525], [-5.81, 2.077, 14.524], [-2.575, 4.972, 14.537], [-5.762, 4.972, 14.538], [-11.94, 2.049, 14.551], [-8.858, 2.049, 14.553], [-4.167, 0.599, 16.517], [-10.4, 0.551, 16.538], [-10.401, 3.552, 16.556], [-4.167, 3.518, 16.56], [-1.036, 0.575, 16.567], [-7.296, 0.574, 16.569], [-11.957, 5.004, 16.511], [-8.842, 5.005, 16.511], [-1.047, 3.528, 16.558], [-7.286, 3.528, 16.56], [-2.607, 5.007, 16.522], [-5.726, 5.007, 16.522], [-11.944, 2.051, 16.522], [-8.855, 2.052, 16.523], [-5.736, 2.054, 16.553], [-2.597, 2.053, 16.553], [-10.399, 3.53, 18.654], [-7.287, 3.529, 18.67], [-4.168, 3.528, 18.66], [-1.046, 3.53, 18.665], [-10.399, 0.578, 18.655], [-7.287, 0.577, 18.662], [-4.167, 0.58, 18.65], [-1.047, 0.576, 18.658], [-8.852, 5.004, 18.641], [-5.724, 5.005, 18.642], [-2.611, 5.006, 18.638], [-11.949, 5.004, 18.638], [-8.842, 2.053, 18.619], [-5.715, 2.052, 18.64], [-2.621, 2.052, 18.647], [-11.956, 2.053, 18.627], [-8.841, 2.054, 20.749], [-5.726, 2.054, 20.753], [-2.61, 2.054, 20.748], [-11.957, 2.054, 20.744], [-8.841, 5.005, 20.75], [-5.726, 5.006, 20.752], [-2.61, 5.005, 20.748], [-11.958, 5.006, 20.746], [-7.286, 3.534, 20.762], [-4.17, 3.533, 20.74], [-1.05, 3.533, 20.757], [-10.398, 3.533, 20.737], [-7.283, 0.572, 20.739], [-4.169, 0.579, 20.76], [-1.053, 0.578, 20.737], [-10.398, 0.571, 20.757], [-7.285, 0.579, 22.843], [-4.171, 0.577, 22.838], [-1.049, 0.58, 22.837], [-10.396, 0.578, 22.834], [-7.284, 3.53, 22.847], [-4.173, 3.531, 22.834], [-1.049, 3.528, 22.834], [-10.394, 3.53, 22.828], [-5.73, 2.054, 22.87], [-2.601, 2.054, 22.849], [-11.964, 2.054, 22.858], [-8.841, 2.054, 22.879], [-5.736, 5.006, 22.862], [-2.612, 5.005, 22.855], [-11.957, 5.003, 22.851], [-8.831, 5.005, 22.859]]}}], "notes_on_the_results": {"notes": ["in cell 1 the two interfaces together are rich in the semiconductor's anions, as the search could choose among a face's endings and add atoms; a real contact with fewer to draw on could have another barrier", "the search could add or remove atoms at the chemical potentials given, as if from a reservoir, and the interface energy includes what that gained; had the two crystals been their only source, with pure elements left over or the alloy's proportions shifted, the same cells would give 2.33 J/m², or less if those elements reacted in turn"]}, "run_times": ["structure search with the learned potential PET-MAD, 3 runs (123 to 192 atoms): 698 to 986 s each on 16 vCPUs (AMD EPYC, Intel Xeon).", "r²SCAN relaxation in our DFT code, 2 runs (123 to 192 atoms): 218 to 272 s each on 16 vCPUs (AMD EPYC, Intel Xeon).", "r²SCAN single point in our DFT code (123 atoms): 364 s on 16 vCPUs (AMD EPYC).", "r²SCAN single point in our DFT code (192 atoms): 207 s on 16 vCPUs (AMD EPYC)."]}